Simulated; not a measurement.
{"formula": "K2Pt(CN)6", "space_group": "P-31m", "property": "lattice thermal conductivity", "of": {"temperature_K": 300}, "method": {"name": "the phonons' Boltzmann equation with three-phonon, four-phonon and isotope scattering, and wave-like tunnelling between branches, on forces from r²SCAN", "program": "The DFT code, phono3py 4.13 and FourPhonon 1.3, with our own scripts for the force constants", "known_error": "In our tests near 300 K, some in PBEsol, crystals that were too anharmonic for this method or had imaginary modes came out at 0.3 to 4 times the measured value."}, "notes": ["Wavevectors q are in the reciprocal axes of the conventional cell.", "The values leave out spin–orbit coupling.", "The remaining notes are on the crystal's structure and ground state.", "The gap in r²SCAN is typically 20 to 30% too narrow, by our tests."], "caution": "Some of these results are doubtful; see the notes after them.", "structure": {"cell": {"a": 7.427, "c": 6.701}, "sites": [["K", "2c", "1/3", "2/3", 0], ["Pt", "1b", 0, 0, 0.5], ["C", "6k", 0.2204, 0, 0.3256], ["N", "6k", 0.3457, 0, 0.2233]], "relaxed_in": "r²SCAN", "starting_structure": "a measured one from the Crystallography Open Database"}, "values": {"conductivity_W_per_m_K": null}, "ground_state": {"method": "r²SCAN", "program": "dft", "energy_above_hull_meV_per_atom": 193, "magnetic_order": "none"}, "notes_on_the_results": {"notes": ["The conductivity isn't settled, since the calculation gives its phonons a mean width of 42.4% of their frequencies, counting none as over 100%, which is too wide for the method, whose limit is 8%. That width may be the method's error, since the crystal has stiff bonds, with phonons up to 2274 cm⁻¹, and where such bonds swing, as in a molecular ion, this method can overstate four-phonon scattering. Without four-phonon scattering, whose calculated rates are unsure once they are so high, the mean width would be 2.9%. The fitted force constants give no imaginary phonon.", "The solution itself came to 1.14 W/(m K), as a mean over directions. That and the figures below may be far off, and count as no values. In our tests, crystals that were too anharmonic mostly came out at 0.4 to 0.9 times their measured conductivities, but CuI at 4 times. The force constants were fitted to the forces in 84 randomly displaced supercells, with Born charges found by perturbation theory with r²SCAN.", "By direction, the solution came to 1.09 W/(m K) in the plane of a and b, and 1.23 along c.", "The heat capacity is 1.43 MJ/(m³ K). In displacements as large as classical thermal motion's, the cubic forces are 15% of the harmonic ones. The strongest bonds set that figure, which says little of a loosely held atom. Over all the modes, most of which carry little heat, the phonons' widths are on average 42.4% of their frequencies, and would be 2.9% without four-phonon scattering. Four-phonon collisions make 74% of the scattering of those that carry the heat.", "Half of the heat is carried by phonons below 27 cm⁻¹, and nine tenths below 71, in a spectrum that reaches 2274 and whose widest gap runs from 496 to 2242. Half is carried by free paths of over 5.4 nm, in modes that hold 0.94% of the heat capacity. Half is carried by phonons that are faster than 1.9 km/s, and half by those that live longer than 2.4 ps. These medians follow whichever modes still carry the heat, so more scattering can raise them.", "By frequency, in steps of 20 cm⁻¹ from zero, the shares of the heat are 31, 48, 9, 4, 3 and 1%, with 4% above 120. By branch, counted from the lowest at each wavevector, the first 6 carry 35, 30, 19, 3, 2 and 2%, and the other 39 together 9%.", "These are the 8 modes with the largest shares of the heat on this mesh of 441 wavevectors, each with its number of equivalent wavevectors, its frequency, speed and lifetime, and their joint share: branch 2 at q = (1/7, 0, 1/9), ×12, 16 cm⁻¹, 2.0 km/s, 6.9 ps, 6.6%; branch 3 at q = (1/7, 0, 1/9), ×12, 31 cm⁻¹, 3.0 km/s, 2.4 ps, 4.9%; branch 2 at q = (1/7, 0, 0), ×6, 17 cm⁻¹, 2.2 km/s, 6.9 ps, 4.9%; branch 3 at q = (1/7, 0, 0), ×6, 21 cm⁻¹, 2.7 km/s, 4.4 ps, 4.6%; branch 1 at q = (1/7, 0, 1/9), ×12, 11 cm⁻¹, 1.6 km/s, 7.1 ps, 4.4%; branch 1 at q = (1/7, 0, 2/9), ×12, 18 cm⁻¹, 2.1 km/s, 4.3 ps, 3.3%; branch 2 at q = (2/7, 0, 1/9), ×12, 26 cm⁻¹, 2.4 km/s, 3.1 ps, 3.2%; branch 1 at q = (1/7, 0, 0), ×6, 10 cm⁻¹, 1.4 km/s, 10 ps, 3.1%. The modes nearest Γ also stand for the longer waves that the mesh misses, so their shares, and those of the lowest frequencies, depend on the mesh. The four-phonon rates are sampled at random, so the lifetime and share of a mode that is scattered mostly that way can be far off.", "It would be 82% higher without four-phonon scattering, the same with one isotope of each element, and the same by relaxation times, which treat every collision as resisting the flow. Tunnelling between modes gives 79% of it, or 0.90 W/(m K), which is left out of the shares of the heat above. Our own correction for the longest sound waves, which phono3py's mesh samples poorly, gives 3% of the conductivity. In grains of 100 nm, whose walls scatter every phonon, it is 1.12 W/(m K), or 98% as much. That includes 0.90 W/(m K) of tunnelling, which was calculated again with the walls' scattering added to the modes' widths. Of the heat in those grains, tunnelling aside, half is carried below 28 cm⁻¹ and nine tenths below 74, and the lowest three branches carry 83%. With tunnelling, the conductivity within such a grain is 1.07 W/(m K) along a, 1.07 along b and 1.21 along c. Tunnelling isn't calculated again for the mean values without four-phonon scattering and with one isotope of each element, but is held at 0.90 W/(m K).", "By the fitted force constants, the lowest optical mode at Γ is 39 cm⁻¹, with 58% of its kinetic energy on K, 31% on N and 11% on C; and the lowest mode of the waves that double the cell, at L, is 28 cm⁻¹, moving the atoms mostly perpendicular to c, with 54% of its kinetic energy on Pt, 17% on C, 15% on K and 14% on N. Under 40 cm⁻¹ the fit can be off by tens of cm⁻¹, and can hide a weak instability. A mode can be low because its atoms are heavy, so these shares needn't show which atom is held most loosely.", "At 300 K its phonons are strongly damped. Heat then also shifts their frequencies, which is left out, and can change the value by a third or more. The widths and the four-phonon share may be too high, and the conductivity too low, since the crystal has stiff bonds, with phonons up to 2274 cm⁻¹, and where such bonds swing, as in a molecular ion, this method can overstate four-phonon scattering.", "A separate calculation of its harmonic spectrum, by frozen waves, found no imaginary mode at its own wavevectors."]}, "run_times": {"this_property": ["Drawing of randomly displaced supercells: 2 s on 4 vCPUs (AMD EPYC).", "r²SCAN single point, 70 runs: from 6 s (75 atoms, 2 k-points) to 17 s (75 atoms, 4 k-points) on 16 vCPUs (AMD EPYC), summing to 11 min.", "r²SCAN single point, 18 runs: from 8 s (45 atoms, 2 k-points) to 20 s (45 atoms, 4 k-points) on 4 vCPUs (AMD EPYC), summing to 4.7 min.", "r²SCAN DFPT permittivity and Born charges with their ground state (15 atoms, 36 k-points, further k-points of its own for the field's response): 11 s on 16 vCPUs (AMD EPYC).", "phono3py and FourPhonon, phonon Boltzmann transport with three-phonon scattering and randomly sampled four-phonon processes, after a fit of force constants to given forces (15 atoms, 441 three-phonon q-points): 2.8 min on 16 vCPUs (AMD EPYC).", "Together these used 3.9 vCPU-hours."]}}